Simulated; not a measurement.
{"material": "amorphous Si₇₂Y₂₈ oxynitride with 60% N", "family": "silicate glasses and oxynitrides", "design": {"base": "Si", "second": "Y", "second_percent": 28, "third": null, "third_percent": 0, "fourth": null, "fourth_percent": 0, "nitrogen": 60}, "nominal_atomic_percent": {"N": 35.32, "O": 23.54, "Si": 29.62, "Y": 11.52}, "method": "One cell of this glass, which learned potentials quenched from the melt and DFT then relaxed. One cell's values scatter about the glass's. Springs kept the hot anions from pairing. So fast a quench leaves more disorder than a real glass has, and the composition may really crystallise or unmix. VASP then calculated the cells in r²SCAN+rVV10 at one k-point, without spin. A cell counts as relaxed if no force is over 0.15 eV/Å. A learned potential proposes how the ions follow a strain or a field, and directions in which it slides are pinned. That can leave one cell's modulus a fifth too high. The moduli are Voigt's averages, an upper bound. Neighbours are counted within 1.32 times the cation's usual distance to its three nearest anions, and their means are over the cations. The mean bond length averages each kind of bond's median. The formation energy is from the elements' crystals and molecules, whose runs had their own cutoff and k-meshes, with no correction. The electrons' responses are plain r²SCAN's. The spectrum is of independent electrons on a finer mesh, with the empty bands raised by HSE06's shift. Tauc's line is fitted where α is 30,000 to 200,000 per cm, and no gap is given where it ends well below the cells' lowest transitions. The index is at 633 nm, from ε∞ in a finite field, with that spectrum's dispersion.", "check_against_measurements": {"summary": "Against measurements on dense films and bulk glasses of oxides and oxynitrides, this method's mean error, and its root-mean-square error in a change, were: density 1% low and 5% (45 cases); Young's modulus 18% low and 21% (29 cases); index 1% high and 3% (34 cases); dielectric constant κ 3% low and 37% (76 cases); Tauc gap 13% low and 23% (31 cases, and 1 with no value). Over amorphous materials of all sorts, they were 1% high and 2% for 50 bond lengths, and 1% high and 13% for 53 coordination numbers. No formation energy or thermal conductivity was compared.", "properties": {"density": {"bar": "met", "least_change_taken_as_resolved": "12%"}, "Young's modulus": {"bar": "missed, with an error in a change of 21% (23% among films), against a bar of 11% and 64% for predicting no change", "least_change_taken_as_resolved": "26%"}, "refractive index": {"bar": "missed, with an error in a change of 4.1% among films, against a bar of 3.5% and 19% for predicting no change", "least_change_taken_as_resolved": "7%"}, "dielectric constant κ": {"bar": "missed, with an error in a change of 37% (45% among films), against a bar of 15% and 90% for predicting no change", "least_change_taken_as_resolved": "57%"}, "Tauc gap": {"bar": "missed, with an error in a change of 23%, against a bar of 9% and 39% for predicting no change", "least_change_taken_as_resolved": "26%"}, "mean bond length": {"bar": "missed, with an error in a change of 2.7% among films, against a bar of 2% and 22% for predicting no change", "least_change_taken_as_resolved": "4%"}, "mean coordination number": {"bar": "missed, with an error in a change of 13% (15% among films), against a bar of 10% and 69% for predicting no change", "least_change_taken_as_resolved": "17%"}}}, "atoms_in_the_cell": {"N": 36, "O": 24, "Si": 30, "Y": 12}, "density_g_per_cm3": 3.584, "youngs_modulus_gpa": 136.402, "mean_coordination": 4.643, "mean_bond_length_angstrom": 1.956, "formation_energy_ev_per_atom": -2.025, "static_dielectric_constant": 10.404, "refractive_index": 1.959, "tauc_gap_ev": 4.472, "bulk_modulus_gpa": 111.231, "shear_modulus_gpa": 52.64, "electronic_dielectric_constant": 3.723, "hse06_gap_between_levels_at_gamma_ev": 4.284, "failures": [], "structure_from_the_learned_potential": {"cubic_cell_side_angstrom": 10.941, "positions_angstrom": {"N": [[4.521, 1.023, 10.724], [6.567, 9.545, 1.693], [5.367, 6.97, 1.903], [4.667, 9.2, 3.562], [7.811, 8.313, 6.79], [10.395, 8.451, 4.705], [10.701, 2.703, 5.553], [9.887, 1.695, 0.357], [3.483, 0.782, 2.562], [7.862, 9.416, 4.313], [2.131, 7.356, 4.569], [0.756, 1.455, 3.216], [2.445, 2.782, 0.758], [6.309, 4.365, 8.133], [2.527, 2.701, 5.17], [0.553, 6.237, 8.496], [6.2, 9.76, 9.706], [8.338, 3.649, 6.798], [7.936, 6.74, 3.877], [4.243, 0.572, 5.267], [6.226, 0.596, 3.649], [4.345, 6.929, 9.884], [3.905, 5.3, 4.095], [8.8, 3.506, 9.398], [4.196, 9.149, 0.596], [1.866, 0.095, 0.843], [8.306, 10.457, 10.701], [3.914, 5.113, 1.268], [1.434, 0.29, 6.373], [2.589, 5.205, 6.336], [6.419, 4.61, 2.838], [9.047, 8.182, 2.05], [4.564, 7.147, 6.498], [0.849, 7.718, 2.277], [8.638, 3.927, 4.045], [1.684, 8.265, 10.357]], "O": [[4.719, 3.74, 6.331], [8.464, 10.45, 8.09], [0.951, 4.103, 3.386], [10.265, 5.264, 5.989], [1.459, 9.933, 3.575], [6.623, 5.163, 5.505], [3.023, 1.542, 7.732], [1.076, 10.76, 9.196], [3.706, 4.075, 9.698], [7.316, 2.589, 0.648], [6.466, 10.637, 6.359], [7.464, 7.702, 10.676], [8.396, 6.103, 8.304], [3.622, 9.645, 9.234], [6.286, 5.261, 10.855], [0.473, 2.161, 8.285], [9.329, 4.228, 1.063], [10.407, 7.056, 0.042], [1.577, 5.36, 0.071], [8.963, 0.293, 5.953], [10.649, 9.795, 0.586], [8.664, 0.265, 2.335], [6.538, 2.329, 5.621], [7.043, 1.426, 8.907]], "Si": [[5.068, 8.701, 2.003], [1.476, 0.895, 7.997], [7.208, 9.235, 0.168], [7.48, 5.16, 4.103], [8.929, 8.144, 3.765], [5.916, 0.864, 5.387], [0.97, 8.319, 3.869], [7.442, 10.869, 9.278], [1.833, 0.254, 2.59], [2.897, 4.26, 0.144], [5.002, 6.164, 0.327], [0.815, 6.702, 10.06], [10.508, 8.119, 1.305], [9.478, 3.88, 5.488], [2.877, 1.208, 6.073], [3.478, 4.117, 5.342], [7.347, 10.33, 3.007], [3.258, 6.64, 5.548], [0.993, 2.763, 4.363], [7.985, 9.97, 6.414], [4.935, 5.389, 2.7], [4.501, 10.888, 3.636], [1.199, 9.977, 10.621], [6.457, 3.805, 6.462], [9.401, 0.178, 0.803], [3.23, 1.258, 0.848], [3.404, 8.32, 10.224], [8.049, 4.512, 8.302], [8.809, 3.025, 0.05], [4.678, 10.341, 10.312]], "Y": [[0.82, 4.291, 7.371], [5.806, 2.945, 9.985], [0.359, 2.995, 1.488], [7.972, 6.163, 1.325], [7.347, 2.548, 2.841], [6.176, 7.905, 5.063], [10.759, 0.044, 4.874], [6.662, 7.502, 8.56], [4.189, 5.408, 7.994], [9.246, 1.765, 7.777], [9.896, 7.139, 6.955], [2.013, 5.908, 2.754]]}}, "structure_relaxed_by_dft": {"cubic_cell_side_angstrom": 10.904, "positions_angstrom": {"N": [[4.513, 1.032, 10.682], [6.546, 9.51, 1.687], [5.335, 6.934, 1.884], [4.648, 9.158, 3.552], [7.78, 8.27, 6.752], [10.361, 8.434, 4.694], [10.661, 2.692, 5.55], [9.858, 1.705, 0.378], [3.468, 0.786, 2.553], [7.837, 9.393, 4.331], [2.134, 7.346, 4.554], [0.74, 1.466, 3.204], [2.41, 2.762, 0.762], [6.286, 4.388, 8.1], [2.518, 2.681, 5.146], [0.583, 6.206, 8.485], [6.179, 9.719, 9.655], [8.303, 3.654, 6.772], [7.904, 6.722, 3.847], [4.225, 0.567, 5.251], [6.202, 0.592, 3.634], [4.325, 6.902, 9.846], [3.902, 5.273, 4.072], [8.767, 3.486, 9.367], [4.186, 9.117, 0.586], [1.856, 0.089, 0.834], [8.283, 10.438, 10.65], [3.934, 5.046, 1.242], [1.415, 0.282, 6.351], [2.577, 5.189, 6.31], [6.415, 4.579, 2.812], [9.015, 8.192, 2.055], [4.537, 7.141, 6.506], [0.847, 7.692, 2.274], [8.644, 3.93, 4.02], [1.675, 8.224, 10.353]], "O": [[4.702, 3.718, 6.31], [8.453, 10.393, 8.036], [0.959, 4.117, 3.394], [10.239, 5.26, 5.995], [1.449, 9.908, 3.564], [6.601, 5.161, 5.471], [3.008, 1.527, 7.717], [1.038, 10.69, 9.154], [3.661, 4.042, 9.647], [7.275, 2.565, 0.64], [6.436, 10.609, 6.345], [7.441, 7.673, 10.633], [8.404, 6.089, 8.289], [3.589, 9.623, 9.196], [6.291, 5.241, 10.787], [0.464, 2.143, 8.275], [9.273, 4.22, 1.069], [10.348, 7.02, 0.055], [1.558, 5.335, 0.13], [8.918, 0.316, 5.911], [10.609, 9.752, 0.587], [8.647, 0.253, 2.34], [6.527, 2.334, 5.583], [7.018, 1.417, 8.84]], "Si": [[5.051, 8.663, 1.992], [1.462, 0.872, 7.976], [7.191, 9.21, 0.161], [7.467, 5.14, 4.073], [8.899, 8.12, 3.764], [5.893, 0.869, 5.366], [0.969, 8.296, 3.86], [7.421, 10.818, 9.215], [1.816, 0.265, 2.575], [2.883, 4.224, 0.148], [4.996, 6.127, 0.309], [0.809, 6.664, 10.058], [10.467, 8.097, 1.307], [9.454, 3.882, 5.476], [2.862, 1.195, 6.056], [3.462, 4.099, 5.317], [7.316, 10.285, 3.004], [3.236, 6.633, 5.551], [0.983, 2.761, 4.359], [7.949, 9.925, 6.338], [4.929, 5.348, 2.679], [4.478, 10.846, 3.623], [1.191, 9.933, 10.59], [6.434, 3.807, 6.439], [9.372, 0.184, 0.798], [3.216, 1.254, 0.839], [3.389, 8.291, 10.187], [8.027, 4.506, 8.28], [8.766, 3.011, 0.049], [4.665, 10.312, 10.267]], "Y": [[0.827, 4.268, 7.379], [5.79, 2.933, 9.931], [0.334, 3.046, 1.493], [7.963, 6.15, 1.315], [7.373, 2.529, 2.83], [6.135, 7.837, 5.067], [10.703, 0.051, 4.844], [6.646, 7.442, 8.516], [4.15, 5.391, 7.976], [9.208, 1.753, 7.737], [9.891, 7.143, 6.941], [2.028, 5.897, 2.719]]}}, "run_times": ["melt and quench on the learned potential PET-MAD-S 1.6 (with VASP's single points, to correct its pressure), 6 runs (97 to 102 atoms): 3,203 to 11,152 s each on 4 vCPUs (AMD EPYC, Intel Xeon).", "r²SCAN+rVV10 relaxation in VASP, 6 runs (97 to 102 atoms): 232 to 563 s each on 16 vCPUs (AMD EPYC).", "r²SCAN response to a field in VASP, 4 runs (100 to 102 atoms): 969 to 1,523 s each on 16 vCPUs (AMD EPYC, Intel Xeon).", "r²SCAN+rVV10 force constants in VASP, 4 runs (100 to 102 atoms): 413 to 600 s each on 16 vCPUs (AMD EPYC, Intel Xeon).", "r²SCAN+rVV10 elastic constants in VASP, 6 runs (97 to 102 atoms): 620 to 1,232 s each on 16 vCPUs (AMD EPYC, Intel Xeon).", "HSE06 levels in VASP, 4 runs (100 to 102 atoms): 132 to 202 s each on 16 vCPUs (AMD EPYC, Intel Xeon).", "r²SCAN optical spectrum in VASP, 4 runs (100 to 102 atoms): 484 to 767 s each on 16 vCPUs (AMD EPYC, Intel Xeon)."]}